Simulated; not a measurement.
{"formula": "K2Cr3As3", "space_group": "Amm2", "property": "electric field gradients and quadrupole couplings", "method": {"name": "r²SCAN", "program": "dft", "known_error": "In our tests on 74 crystals, none a known magnet or with a U, 83 quadrupole couplings lay typically 10% from the measured ones, but small ones can be far off, and in four salts with nearly degenerate d orbitals Fe's Mössbauer splittings were mostly 1.6 to 3 times too large."}, "notes": ["The gradients are for atoms at rest. Vzz is the tensor's principal value of largest size. A coupling is the size of eQVzz/h, for the isotope's tabulated quadrupole moment Q (Stone, IAEA, INDC(NDS)-0833, 2021). A site's number counts its element's sites in the structure's order.", "The gradients are those of the magnetic state, whose order, uneven filling of the orbitals or slight distortion can give a site a gradient or an asymmetry that the structure's symmetry forbids. Where it makes a site's atoms differ, the largest is given. An NQR line leaves out the hyperfine field of that order, which would split it.", "The remaining notes are on the crystal's structure and ground state.", "r²SCAN can give a metal moments that are too large, or that the real one lacks, and can choose the wrong order.", "r²SCAN's large moments on Cr made several metals' volumes over 5% too large in our tests."], "caution": "The crystal's structure or ground state is in some doubt; see the notes after the results.", "values": {"sites": {"K1": {"Vzz_1e21_V_per_m2": -2.91, "asymmetry": 0.58, "isotope": "39K", "quadrupole_coupling_size_MHz": 4.24, "highest_NQR_line_MHz": 2.24}, "K2": {"Vzz_1e21_V_per_m2": 0.53, "asymmetry": 0.56, "isotope": "39K", "quadrupole_coupling_size_MHz": 0.769, "highest_NQR_line_MHz": 0.404}, "K3": {"Vzz_1e21_V_per_m2": -2.95, "asymmetry": 0.56, "isotope": "39K", "quadrupole_coupling_size_MHz": 4.3, "highest_NQR_line_MHz": 2.26}, "Cr1": {"Vzz_1e21_V_per_m2": -1.47, "asymmetry": 0.14, "isotope": "53Cr", "quadrupole_coupling_size_MHz": 5.33, "highest_NQR_line_MHz": 2.67}, "Cr2": {"Vzz_1e21_V_per_m2": -1.46, "asymmetry": 0.56, "isotope": "53Cr", "quadrupole_coupling_size_MHz": 5.31, "highest_NQR_line_MHz": 2.79}, "Cr3": {"Vzz_1e21_V_per_m2": 2.2, "asymmetry": 0.35, "isotope": "53Cr", "quadrupole_coupling_size_MHz": 7.98, "highest_NQR_line_MHz": 4.07}, "Cr4": {"Vzz_1e21_V_per_m2": 2.13, "asymmetry": 0.03, "isotope": "53Cr", "quadrupole_coupling_size_MHz": 7.74, "highest_NQR_line_MHz": 3.87}, "As1": {"Vzz_1e21_V_per_m2": 7.88, "asymmetry": 0.48, "Vzz_axis": "along b", "isotope": "75As", "quadrupole_coupling_size_MHz": 59.2, "highest_NQR_line_MHz": 30.8}, "As2": {"Vzz_1e21_V_per_m2": 8.5, "asymmetry": 0.36, "Vzz_axis": "along b", "isotope": "75As", "quadrupole_coupling_size_MHz": 63.9, "highest_NQR_line_MHz": 32.6}, "As3": {"Vzz_1e21_V_per_m2": 9.53, "asymmetry": 0.41, "Vzz_axis": "at 84° to its shortest bond (to Cr)", "isotope": "75As", "quadrupole_coupling_size_MHz": 71.6, "highest_NQR_line_MHz": 36.8}, "As4": {"Vzz_1e21_V_per_m2": 10.9, "asymmetry": 0.29, "Vzz_axis": "at 87° to its shortest bond (to Cr)", "isotope": "75As", "quadrupole_coupling_size_MHz": 82.0, "highest_NQR_line_MHz": 41.6}}}, "structure": {"cell": {"a": 4.369, "b": 10.157, "c": 17.305}, "sites": [["K", "2a", 0, 0, 0], ["K", "2b", 0.5, 0, 0.2108], ["K", "4d", 0, 0.1923, 0.806], ["Cr", "2a", 0, 0, 0.6234], ["Cr", "2b", 0.5, 0, 0.4551], ["Cr", "4d", 0, 0.1469, 0.4903], ["Cr", "4e", 0.5, 0.1508, 0.5922], ["As", "2a", 0, 0, 0.3722], ["As", "2b", 0.5, 0, 0.708], ["As", "4d", 0, 0.2433, 0.122], ["As", "4e", 0.5, 0.2456, 0.958]], "relaxed_in": "r²SCAN", "starting_structure": "a calculated one from the Materials Cloud three-dimensional crystals database, as copied in the data set Massive Atomic Diversity"}, "ground_state": {"method": "r²SCAN", "program": "dft", "energy_above_hull_meV_per_atom": 0, "magnetic_order": "ferrimagnetic"}, "notes_on_the_results": {"notes": ["By Löwdin's projections, As2's p orbital along the axis of Vzz holds 1.28 electrons, and the two across it 1.43 each on average; As3's p orbital along the axis of Vzz holds 1.25 electrons, and the two across it 1.41 each on average; As4's p orbital along the axis of Vzz holds 1.24 electrons, and the two across it 1.41 each on average. These counts move charge from anions to cations, so they compare only between sites with like neighbours, and to about 0.03 electron. In our tests an imbalance of under 0.2 electron followed the gradient poorly.", "At K1, K2, K3, Cr1, Cr2, Cr3 and Cr4, a coarser mesh of k-points may change the gradient by up to a quarter, or by 0.04 × 10²¹ V/m² where it is small.", "The remaining notes are on the crystal's structure and ground state.", "The crystal's relaxation began in space group P-6m2 with 16 atoms in the primitive cell, and didn't keep that symmetry.", "Learned potentials relaxed some other structures of this formula and put them higher, and DFT didn't calculate them, so one may still be lower.", "A non-collinear magnetic order, of which none was calculated, is likely to be lower."]}, "run_times": {"this_property": ["r²SCAN single point with electric field gradients, 2 runs (16 atoms, spin-polarised): 1.7 min (275 k-points) and 3.2 min (528 k-points) on 16 vCPUs (AMD EPYC).", "r²SCAN single point (16 atoms, 275 k-points, spin-polarised): 2.0 min on 16 vCPUs (AMD EPYC).", "Together these used 1.8 vCPU-hours."]}}